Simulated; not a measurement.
{"formula": "NaTlMn2I8", "space_group": "P-3", "property": "magnetic ground state among collinear orders", "method": {"name": "r²SCAN+U+rVV10 (U = 1.7 eV on Mn)", "program": "dft", "known_error": "On oxides and halides with a U in our tests, it told rightly whether a magnet has a net moment or is an antiferromagnet in 158 of 184, missed measured ordered moments by 0.3 μB on average, and gave an order to 10 of 11 that really have none. Its competing phases and elements may have used any of our builds. Put on one zero, their energies agreed within 0.13 meV per atom in nine of ten, but about one magnetic run in fifty ended in another state."}, "notes": ["The moments are spins alone, and a site's is that within a sphere whose radius is about 0.4 of its atom's shortest bond.", "A label such as I1 counts that element's sites, in the structure's order.", "The values with spin–orbit coupling rest on a further run, with no atom moved and the spins started along c. All the others leave it out.", "The polarisation is averaged over about 0.1 eV."], "caution": "Some of these results are doubtful; see the notes after them.", "values": {"magnetic_order": "ferromagnetic", "kind_of_order_is_decided_in_this_method": false, "net_moment_μB_per_formula_unit": 8.0, "magnetisation_T": 0.2, "site_moments_μB": {"Mn": 4.36, "I1": -0.09, "I2": -0.12}, "spin_polarisation_at_fermi_level_percent": 100, "whole_band_gap_of_the_insulating_spin_eV": 3.64, "with_spin_orbit": {"sizes_of_spin_moments_μB": {"Mn": 4.36}, "net_spin_moment_μB_per_formula_unit": 8.19}, "without_it_on_the_same_k_points": {"sizes_of_spin_moments_μB": {"Mn": 4.36}, "net_spin_moment_μB_per_formula_unit": 8.0}, "list_of_orders": [{"order": "parallel spins", "energy_meV_per_magnetic_atom": 0}, {"order": "spins opposed in none of the Mn–Mn pairs at 6.62 Å and 1/3 at 7.04 Å", "energy_meV_per_magnetic_atom": 3.0}, {"order": "spins opposed in all of the Mn–Mn pairs at 6.62 Å and none at 7.04 Å", "energy_meV_per_magnetic_atom": 32}, {"order": "spins opposed in all of the Mn–Mn pairs at 6.62 Å and 1/3 at 7.04 Å", "energy_meV_per_magnetic_atom": 35}]}, "structure": {"cell": {"a": 7.045, "c": 10.978}, "sites": [["Na", "1a", 0, 0, 0], ["Tl", "1b", 0, 0, 0.5], ["Mn", "2d", "1/3", "2/3", 0.2618], ["I", "2d", "1/3", "2/3", 0.5038], ["I", "6g", 0.0299, 0.3417, 0.8113]], "relaxed_in": "r²SCAN+U+rVV10 (U = 1.7 eV on Mn)", "starting_structure": "a calculated one from the Alexandria database"}, "ground_state": {"method": "r²SCAN+U+rVV10", "program": "dft", "energy_above_hull_meV_per_atom": 173}, "notes_on_the_results": {"notes": ["By their coarse meshes of k-points, the list's energies can be several meV off.", "The magnetic order is undecided, since the lowest states are too close to rank with confidence. One of them has opposed spins and no net moment, and the values are for another.", "This is the lowest state found from 11 collinear starts. The list's distances and energies, per Mn, are from rougher runs with fewer k-points, on the structure relaxed from parallel spins. With the two compared states relaxed and with the full k-points, the best other state lies 1.7 meV per Mn higher. The list leaves out further states, from +43 up.", "The Mn ions lie on a symmetry axis and, by a rough count from the net moment, may have their d level partly filled. Uniform strains that split it led to no clearly lower state, but no run started from a Jahn–Teller distortion that alternates from ion to ion. So r²SCAN+U+rVV10 could have missed a gap that needs such a distortion, or an order of the orbitals or charges.", "The electrons with a U may settle in several states, and this is the lowest that a search found in this cell.", "It is a half-metal, with its gap in the minority spin.", "The crystal comes out as a metal with its U, which suits insulators: a U favours moments, and an order of charges or orbitals that would open a gap can be missed.", "Spin–orbit coupling takes the ground state's density of states at the Fermi level from 0.44 to 0.62 per eV per atom. So large a change may come from a sharp peak, and is then unreliable."]}}